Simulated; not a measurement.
{"formula": "Cu2HgO4", "space_group": "I4_1/a", "property": "relaxed structure and formation energy", "method": {"name": "r²SCAN", "program": "dft", "known_error": "On oxides and halides in our tests, it missed measured formation enthalpies by 0.07 eV per atom and volumes by 1% on average. Its competing phases and elements may have used any of our builds. Put on one zero, their energies agreed within 0.13 meV per atom in nine of ten, but about one magnetic run in fifty ended in another state."}, "notes": ["A learned potential took the relaxation's first steps, and DFT finished it. No distortion of lower symmetry was looked for, except any that an order of spins or orbitals brings, so the crystal may be unstable against one.", "The values with spin–orbit coupling rest on a further run, with no atom moved. All the others leave it out.", "The hull is built from a list of measured and predicted phases of these elements, in the same method. Most of those were relaxed by a learned potential and then loosely by DFT, which in a few left the potential's cell as it was.", "In our tests the cohesive energies of 22 transition metals missed by 0.4 eV per atom on average, and a compound carries its elements' errors in proportion.", "The formation energy is relative to fcc Cu, solid Hg and O₂ molecules.", "r²SCAN binds monovalent Cu in oxides too weakly against divalent Cu and the metal, by about 0.1 eV for each Cu atom in our test against measurement. So it makes Cu₂O unstable against CuO and Cu, though the real one is stable."], "caution": "Some of these results are doubtful; see the notes after them.", "values": {"formation_energy_eV_per_atom": -0.562, "energy_above_hull_meV_per_atom": 0, "cohesive_energy_eV_per_atom": 3.36, "band_gap_eV": 0.46, "gap_is_direct": false, "least_direct_gap_eV": 0.51, "density_g_per_cm3": 8.38, "volume_Å3_per_atom": 11.08, "magnetic_order": "none", "formation_energy_with_spin_orbit_eV_per_atom": -0.558, "band_gap_with_spin_orbit_eV": 0.44, "least_direct_gap_with_spin_orbit_eV": 0.5, "dimensions_of_bonding": 3, "is_polar": false, "nearest_neighbours_Å": {"Cu–O": 1.83, "Hg–O": 2.41}, "neighbours": {"Cu": "4 O at 1.83 Å and 2 Cu at 2.88 Å [CuO₄ square]", "Hg": "8 O (4 at 2.41 and 4 at 2.52 Å) [distorted HgO₈ triangular dodecahedron]", "O": "2 Cu at 1.83 Å (116° apart) and 2 Hg at 2.41 and 2.52 Å"}, "shortest_distances_of_other_pairs_Å": {"Cu–Hg": 3.43, "Hg–Hg": 3.71}, "lowest_mixture_of_other_formulas": [{"formula": "Cu3O4", "space_group": "P2_1/c", "share_of_atoms": 0.667, "formation_energy_eV_per_atom": -0.668, "structure_is_by_analogy": true}, {"formula": "HgO", "space_group": "Pnma", "share_of_atoms": 0.286, "formation_energy_eV_per_atom": -0.403, "structure_is_from": "the Materials Project"}, {"formula": "O2", "space_group": "C2/m", "share_of_atoms": 0.048, "formation_energy_eV_per_atom": -0.028, "structure_is_from": "the Materials Project"}], "energy_above_that_mixture_meV_per_atom": 0}, "structure": {"origin_choice": 2, "cell": {"a": 5.762, "c": 9.348}, "sites": [["Cu", "8c", 0, 0, 0], ["Hg", "4b", 0, 0.25, 0.625], ["O", "16f", 0.1367, 0.0211, 0.824]], "relaxed_in": "r²SCAN", "before_relaxation": {"source": "a calculated one, made by putting other elements into a structure from the Materials Project or the Crystallography Open Database and relaxing it with the learned potential PET-OMat", "space_group": "I4_1/a", "origin_choice": 2, "cell": {"a": 5.83, "c": 9.582}, "sites": [["Cu", "8c", 0, 0, 0], ["Hg", "4b", 0, 0.25, 0.625], ["O", "16f", 0.1466, 0.0216, 0.8283]]}}, "notes_on_the_results": {"notes": ["With a gap as narrow as this crystal's, r²SCAN can put the wrong valley lowest, as it does in Ge.", "Through its 4 O, Cu shares edges with 2 Hg, and corners with 4 Cu (Cu–O–Cu 116°) and 4 Hg. Through its 8 O, Hg shares edges with 4 Cu and 4 Hg, and corners with 8 Cu.", "Learned potentials relaxed some other structures of this formula and put them higher, and DFT didn't calculate them, so one may still be lower. The nearest is in space group I4_1/amd, and is estimated to lie about 40 meV per atom higher.", "The relaxed crystal is itself among the listed phases, one built by analogy with a form of Cu₂CdO₄.", "No lower state came from starting with parallel or opposed spins.", "The band gap is indirect, from Γ to a point near k = (0, 0, 0.5). The least direct gap lies at Γ. Here k is in the reciprocal axes of the conventional cell.", "In r²SCAN, a gap as narrow as this crystal's is often half the real one, or less."]}, "run_times": {"relaxation_and_ground_state": ["r²SCAN single point, 5 runs (14 atoms): from 7 s (75 k-points, light settings) to 14 s (256 k-points) on 4 vCPUs (AMD EPYC), summing to 51 s.", "r²SCAN single point (14 atoms, 75 k-points, spin-polarised, light settings): 7 s on 16 vCPUs (AMD EPYC).", "r²SCAN relaxation (14 atoms, 5×5×5 k-mesh, 7 steps): 12 s on 16 vCPUs (AMD EPYC).", "r²SCAN single point with band energies (14 atoms, 144 k-points, bands at 127 k-points): 8 s on 16 vCPUs (AMD EPYC).", "r²SCAN single point with band energies (14 atoms, 144 k-points, bands at 9 k-points): 11 s on 4 vCPUs (AMD EPYC).", "r²SCAN+SOC single point with band energies (14 atoms, 75 k-points, bands at 11 k-points): 9 s on 16 vCPUs (AMD EPYC).", "Together these used 14 vCPU-minutes."]}}